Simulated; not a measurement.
{"formula": "Zr2Fe3Cu", "space_group": "P6_3/mmc", "property": "magnetic ground state among collinear orders", "method": {"name": "r²SCAN", "program": "dft", "known_error": "On metals of V to Ni other than oxides and halides in our tests, it told rightly whether a magnet has a net moment or is an antiferromagnet in 82 of 96, made strong magnets' net moments 14% too large on average, and gave moments to 13 of 22 that have no magnetic order. Its competing phases and elements may have used any of our builds. Put on one zero, their energies agreed within 0.13 meV per atom in nine of ten, but about one magnetic run in fifty ended in another state."}, "notes": ["The moments are spins alone, and a site's is that within a sphere whose radius is about 0.4 of its atom's shortest bond.", "r²SCAN puts the magnetic metals Cr, Fe and Co too low in energy beside many of their compounds, so one that has been made can seem unstable, most of all where that element is among its competing phases.", "Plain r²SCAN's moments in the antiferromagnetic metals that we tested were about right where the measured ones are large, but 1 to 2 μB too high where those are about 2 μB or less. Plain r²SCAN also gives moments, small or large, to many metals that have no magnetic order."], "caution": "Some of these results are doubtful; see the notes after them.", "values": {"magnetic_order": "antiferromagnetic", "kind_of_order_is_decided_in_this_method": true, "net_moment_μB_per_formula_unit": 0.0, "site_moments_μB": {"Zr": [0.27, -0.27], "Fe": [2.45, -2.45]}, "list_of_orders": [{"order": "the ground state's order (spins opposed in none of the Fe–Fe pairs at 2.45 Å, none at 2.52 Å and all at 4.42 Å)", "energy_meV_per_magnetic_atom": -53}, {"order": "spins opposed in none of the Fe–Fe pairs at 2.45 Å, none at 2.52 Å and half at 4.42 Å", "energy_meV_per_magnetic_atom": -24}, {"order": "parallel spins on Fe with Zr opposed", "energy_meV_per_magnetic_atom": 0}, {"order": "spins opposed in none of the Fe–Fe pairs at 2.45 Å, 2/3 at 2.52 Å and 2/3 at 4.42 Å", "energy_meV_per_magnetic_atom": 55}]}, "structure": {"cell": {"a": 4.972, "c": 8.275}, "sites": [["Zr", "4f", "1/3", "2/3", 0.0637], ["Fe", "6h", 0.8308, 0.6616, 0.25], ["Cu", "2a", 0, 0, 0]], "relaxed_in": "r²SCAN", "starting_structure": "a calculated one from the Alexandria database"}, "ground_state": {"method": "r²SCAN", "program": "dft", "energy_above_hull_meV_per_atom": 64}, "notes_on_the_results": {"notes": ["By their coarse meshes of k-points, the list's energies can be several meV off.", "Spins are parallel out to 4.31 Å, and opposed in all of the Fe–Fe pairs at 4.39 Å and in none at 4.97 Å. The spins form alternating (001) layers, 4.1 Å apart.", "This is the lowest state found from 15 collinear starts. The list's distances and energies, per Fe, are from rougher runs with fewer k-points, on the structure relaxed from parallel spins. With the two compared states relaxed and with the full k-points, this state lies 55 meV per Fe below the state whose large Fe spins are parallel. The list leaves out further states, from +72 up."]}}